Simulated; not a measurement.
{"formula": "TiTaMo", "space_group": "Cm", "property": "optical response and colour of a metal", "method": {"name": "r²SCAN", "program": "dft", "known_error": "In our tests on 21 metals, its reflectance near 633 nm missed the measured one by 4 percentage points in the median, but by 19 to 28 in copper, TiN and AuAl₂, and in an earlier test by 38 in VN."}, "notes": ["The spectrum is that of independent particles, without local fields or spin–orbit coupling. The free electrons' damping isn't calculated, but taken as 0.1 eV. The transitions between bands are smeared by 0.1 eV, and their lifetimes, which would smooth peaks and dips, are left out.", "A reflectance is a flat surface's at normal incidence, and the colour is that of its mirror reflection in daylight. They and ε are means over polarisations. The film is free-standing and has that mean ε, and the sunlight is AM1.5G. The sphere is far smaller than the wavelength, and a value for a range is a mean over photon energy. The dip is the lowest clear local minimum from 390 to 750 nm, and its place is only rough.", "The lowest plasmon is taken as the first energy at which ε₁ rises through zero with an ε₂ under 2, or under 5 if that zero is sharp. The strongest peak of energy loss can lie far higher. Over 8 eV ε₁ often grazes zero, so the plasmon can be many eV wide, and another zero could have counted. Its energy hasn't been tested against measurement."], "caution": "The crystal's structure or ground state is in some doubt; see the notes after the results.", "structure": {"cell": {"a": 9.725, "b": 4.473, "c": 5.64, "beta": 125.13}, "sites": [["Ti", "2a", 0, 0, 0], ["Ti", "2a", 0.3438, 0, 0.1618], ["Ta", "2a", 0.0365, 0, 0.5297], ["Ta", "2a", 0.6929, 0, 0.3661], ["Mo", "2a", 0.3578, 0, 0.6813], ["Mo", "2a", 0.6772, 0, 0.8489]], "relaxed_in": "r²SCAN", "starting_structure": "a calculated one from the Alexandria database"}, "values": {"unscreened_plasma_energy_of_free_electrons_eV": 4.1, "least_unscreened_plasma_energy_over_polarisations_eV": 3.88, "polarisation_of_plasmon_and_onset": "in the direction in which the crystal conducts best", "lowest_plasmon_eV": 10.43, "interband_onset_eV": null, "reflectance_percent": {"450 nm": 53, "550 nm": 53, "633 nm": 57, "650 nm": 57}, "permittivity_at_633_nm": {"ε1": -1.2, "ε2": 23}, "dip_in_reflectance": {"wavelength_nm": 480, "reflectance_percent": 52}, "interband_ε2": {"0.5 eV": 112, "0.75 eV": 75, "1 eV": 53, "1.25 eV": 37, "1.5 eV": 29, "2 eV": 22, "3 eV": 21, "5 eV": 16}, "plasmonic_quality_−ε1/ε2_at_633_nm": 0.05, "colour_CIELAB": {"L*": 78, "a*": 2, "b*": 1, "C*": 3}, "sunlight_absorbed_by_an_opaque_piece_percent": 37, "daylight_through_a_10_nm_film_percent": 21, "width_of_hyperbolic_range_eV": 0.0, "absorption_of_a_small_sphere_in_water_um2_per_um3": {"400 to 700 nm": 12, "700 to 1350 nm": 4.2}, "mean_interband_ε2_from_800_to_2500_nm": 56}, "ground_state": {"method": "r²SCAN", "program": "dft", "energy_above_hull_meV_per_atom": 34, "magnetic_order": "none"}, "notes_on_the_results": {"notes": ["The free electrons' plasma energy is 4.10 eV (4.5 at 20° from a, 3.9 at 55° from c and 3.9 along b). The plasmon is given for light polarised in the direction in which the crystal conducts best. That polarisation's ε₁ first rises through zero at 2.16 eV, but with an ε₂ of 19 that is too damped to count as a plasmon. The lowest zero that is sharp, or has little loss, is the plasmon at 10.43 eV.", "For light polarised in the direction in which the crystal conducts best, the ε₂ of the transitions between bands is already over 1 at 0.3 eV, the lowest energy that is looked at, so no onset is given. A clear window, in which it stays under 1 just above the plasmon, is looked for only where the plasmon lies under 5 eV.", "At 633 nm, depending on the polarisation, the reflectance runs from 55 to 58%, a contrast of 3 points.", "The absorption of a small sphere of it in water has no strong, clear peak between 0.5 and 5 eV, but rises to 32 μm² per μm³ by 5 eV. The sphere's plasmon needs ε₁ near −3.5 and a small ε₂.", "From 3.24 eV to 3.67 eV, ε₁ is negative for one polarisation and positive for another, and that is the widest of several such stretches. But to count as hyperbolic it has to be larger in size than ε₂ in both, and no such range is 0.05 eV wide. Within that stretch it comes nearest at 3.36 eV, where ε is −0.97 + 20i at 21° from a and 0.96 + 20i at 57° from c.", "The remaining notes are on the crystal's structure and ground state.", "Another structure of this formula, one from OQMD in space group C2/m, lies 27 meV per atom below the crystal."]}, "run_times": {"this_property": ["r²SCAN single point with independent-particle optics (6 atoms, 576 k-points, 144-point k-mesh for the optics, 101 bands, k·p interpolation between the k-points): 1.9 min on 4 vCPUs (Intel Xeon)."]}}